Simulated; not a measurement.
{"formula": "Pd2PtAg", "space_group": "R-3m", "property": "magnetic ground state among collinear orders", "method": {"name": "r²SCAN", "program": "dft", "known_error": "On metals with no moment on V to Ni or in an f shell in our tests, it told rightly whether a magnet has a net moment or is an antiferromagnet in 4 of 7, gave moments to 7 of 18 that have no magnetic order, and made weak magnets' moments several times too large. Its competing phases and elements may have used any of our builds. Put on one zero, their energies agreed within 0.13 meV per atom in nine of ten, but about one magnetic run in fifty ended in another state."}, "notes": ["The moments are spins alone, and a site's is that within a sphere whose radius is about 0.4 of its atom's shortest bond.", "The values with spin–orbit coupling rest on a further run, with no atom moved and the spins started along c. All the others leave it out."], "caution": "Some of these results are doubtful; see the notes after them.", "values": {"magnetic_order": "ferromagnetic", "kind_of_order_is_decided_in_this_method": false, "net_moment_μB_per_formula_unit": 0.71, "magnetisation_T": 0.13, "site_moments_μB": {"Pd": 0.23, "Pt": 0.28}, "spin_polarisation_at_fermi_level_percent": -16, "with_spin_orbit": {"sizes_of_spin_moments_μB": {"Pd": 0.15, "Pt": 0.17}, "net_spin_moment_μB_per_formula_unit": 0.45}, "without_it_on_the_same_k_points": {"sizes_of_spin_moments_μB": {"Pd": 0.22, "Pt": 0.25}, "net_spin_moment_μB_per_formula_unit": 0.67}, "list_of_orders": [{"order": "spins opposed in all of the Pd–Pd pairs at 4.94 Å", "energy_meV_per_magnetic_atom": -0.1}, {"order": "parallel spins", "energy_meV_per_magnetic_atom": 0}, {"order": "no moments", "energy_meV_per_magnetic_atom": 4.9}]}, "structure": {"cell": {"a": 2.78, "c": 27.759}, "sites": [["Pd", "6c", 0, 0, 0.2509], ["Pt", "3a", 0, 0, 0], ["Ag", "3b", 0, 0, 0.5]], "relaxed_in": "r²SCAN", "starting_structure": "a calculated one from the Alexandria database"}, "ground_state": {"method": "r²SCAN", "program": "dft", "energy_above_hull_meV_per_atom": 31}, "notes_on_the_results": {"notes": ["By their coarse meshes of k-points, the list's energies can be several meV off.", "The polarisation is averaged over about 0.1 eV, and is negative since it favours the minority spin.", "The crystal lies 31 meV per atom above another structure of this formula, one from OQMD in space group Cmmm.", "The magnetic order is undecided, since the lowest states are too close to rank with confidence. One of them has opposed spins and no net moment, and the values are for another. DFT often gives a metal weak moments that the real one lacks, so this one's may not be real.", "No state is clearly lower than this one, of those found from ten collinear starts. The list's distances and energies, per Pd or Pt atom, are from rougher runs with fewer k-points, on the structure relaxed from parallel spins. With the full k-points, and relaxed only where that promised a gain, the best other state lies 0.2 meV per Pd or Pt atom lower. That is so slight that parallel spins are shown by convention."]}}